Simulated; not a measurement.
{"formula": "Na3Pu2ZrS6", "space_group": "C2/m", "property": "electric field gradients and quadrupole couplings", "method": {"name": "r²SCAN", "program": "dft", "known_error": "In our tests on 74 crystals, none a known magnet or with a U, 83 quadrupole couplings lay typically 10% from the measured ones, but small ones can be far off, and in four salts with nearly degenerate d orbitals Fe's Mössbauer splittings were mostly 1.6 to 3 times too large."}, "notes": ["The gradients are for atoms at rest. Vzz is the tensor's principal value of largest size. A coupling is the size of eQVzz/h, for the isotope's tabulated quadrupole moment Q (Stone, IAEA, INDC(NDS)-0833, 2021). A site's number counts its element's sites in the structure's order.", "Spin–orbit coupling is left out, which can move the gradients at and beside Pu. In our tests it moved some heavy elements' by next to nothing, and Bi's in Bi₂Se₃ by over half.", "The gradients are those of the magnetic state, whose order, uneven filling of the orbitals or slight distortion can give a site a gradient or an asymmetry that the structure's symmetry forbids. Where it makes a site's atoms differ, the largest is given. An NQR line leaves out the hyperfine field of that order, which would split it.", "The remaining notes are on the crystal's structure and ground state.", "A partly filled 5f shell has several states in r²SCAN, and a calculation can end in one that is up to 0.1 eV per atom above the lowest, with another gap and another ranking of the magnetic orders. In our tests, r²SCAN's volumes for metals with moments on plutonium ran from 6% too small to 10% too large.", "The ground state's moments on plutonium are the spins alone, without the orbital moments that spin–orbit coupling brings. The real moments on plutonium, and their order, may be quite different, and in many such metals they vanish.", "DFT can miss strong correlation in the 5f bands of plutonium, so the real states at the Fermi level may be quite different.", "r²SCAN can give a metal moments that are too large, or that the real one lacks, and can choose the wrong order."], "caution": "Some of these results are doubtful; see the notes after them.", "structure": {"cell": {"a": 6.836, "b": 12.004, "c": 7.006, "beta": 109.35}, "sites": [["Na", "2a", 0, 0, 0], ["Na", "4g", 0, 0.3324, 0], ["Pu", "4h", 0, 0.1661, 0.5], ["Zr", "2d", 0, 0.5, 0.5], ["S", "4i", 0.2605, 0, 0.7274], ["S", "8j", 0.2322, 0.3439, 0.7286]], "relaxed_in": "r²SCAN", "starting_structure": "a calculated one from the Alexandria database"}, "values": {"sites": {"Na1": {"Vzz_1e21_V_per_m2": 0.53, "asymmetry": 0.62, "Vzz_axis": "towards a neighbouring S", "isotope": "23Na", "quadrupole_coupling_size_MHz": 1.34, "highest_NQR_line_MHz": 0.71}, "Na2": {"Vzz_1e21_V_per_m2": -0.39, "asymmetry": 0.02, "Vzz_axis": "towards a neighbouring S", "isotope": "23Na", "quadrupole_coupling_size_MHz": 0.979, "highest_NQR_line_MHz": 0.49}, "Pu": {"Vzz_1e21_V_per_m2": null}, "Zr": {"Vzz_1e21_V_per_m2": -1.2, "asymmetry": 0.88, "isotope": "91Zr", "quadrupole_coupling_size_MHz": 5.09, "highest_NQR_line_MHz": 1.37}, "S1": {"Vzz_1e21_V_per_m2": 2.22, "asymmetry": 0.27, "isotope": "33S", "quadrupole_coupling_size_MHz": 3.72, "highest_NQR_line_MHz": 1.88}, "S2": {"Vzz_1e21_V_per_m2": 1.87, "asymmetry": 0.14, "isotope": "33S", "quadrupole_coupling_size_MHz": 3.15, "highest_NQR_line_MHz": 1.58}}}, "ground_state": {"method": "r²SCAN", "program": "dft", "energy_above_hull_meV_per_atom": 13, "magnetic_order": "ferromagnetic", "kind_of_order_is_decided_in_this_method": false}, "notes_on_the_results": {"notes": ["In 10²¹ V/m², Vzz comes out as +15.6 (asymmetry 0.02) at Pu. That isn't given as a value, since the f shell may be partly filled, and this calculation can't be relied on for which of its orbitals are filled.", "At Zr, S1 and S2, a coarser mesh of k-points may change the gradient by up to a quarter, or by 0.04 × 10²¹ V/m² where it is small.", "Where the asymmetry is near 1, Vzz's sign and axis say little.", "The remaining notes are on the crystal's structure and ground state.", "The magnetic order is undecided, since the lowest states are too close to rank with confidence."]}, "run_times": {"this_property": ["r²SCAN single point with electric field gradients, 2 runs (12 atoms, spin-polarised): 89 s (360 k-points) and 3.0 min (768 k-points) on 16 vCPUs (Intel Xeon)."]}}